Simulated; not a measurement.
{"material": "amorphous Tm₀.₇La₀.₃O₁.₅ on GaN", "family": "amorphous insulators on GaN and silicon carbide", "design": {"channel": "GaN", "host": "Tm", "guest": "La", "share": 0.3, "nitrogen": 0}, "what": "one periodic stack of amorphous Tm₀.₇La₀.₃O₁.₅ and GaN(0001), with two interfaces", "formula": "Ga120La12Tm28H18N120O69", "method": "Quenched from the melt with the learned potential PET-MAD, and partly relaxed in r²SCAN (our DFT code) with the channel's inner planes held. The barriers use this stack's line-up, HSE06 edges for the channel, and dielectric-dependent PBE0 edges for the vibrating glass. The channel is two mirrored halves, whose backs are capped with hydrogen and face each other across a gap.", "check_against_measurements": {"summary": "Barriers for holes were compared with 18 photoemission values from three groups, mostly of simple oxides on GaN. A change of insulator within one group's values was 0.63 eV off, against 1.03 eV for predicting no change, but among the metal oxides alone it was hardly better than predicting no change. Barriers for electrons failed the same check (1.6 eV off, no better than no change), and oxynitrides, the interface's own dipole and the other properties are unchecked.", "properties": {"barrier for holes": {"bar": "missed, with an error in a change of 0.63 eV, where 0.5 was allowed and predicting no change gives 1.03", "least_change_taken_as_resolved": "0.65 eV"}}, "failed": {"barrier for electrons": "an error in a change of 1.63 eV, against a bar of 0.50 and 1.60 for predicting no change"}}, "known_limit": "Against 12 measured cases on GaN and SiC, ten of this method's conduction edges were within about 0.8 eV, as often high as low. MgO's was about 3 eV too low, and that of an oxide of Al and Ti 1.5 eV too high. So a change in the barrier for electrons between insulators was no better than predicting none. Where our DFT code holds a lanthanide's 4f shell in the core, it uses pslibrary's PAW files with an added f projector. That projector was set by agreement with VASP, so a repeat in VASP isn't wholly independent.", "caveats": ["The learned potential treated Tm as Lu. DFT has Tm with its 4f shell in the core, so the edges leave out any 4f levels.", "By our own rule, a cell is partly crystallised if its cations' strongest Bragg peak is over half a perfect crystal's. Glassy ones have 0.15 to 0.4 of it, and some lie between.", "The hybrid's gaps of these glasses can miss those of real films by about 2 eV either way. Silica's is 9.9 eV against a measured 8.9 (Afanas'ev and Stesmans, 2000), and MgO's barriers on GaN are 2.3 eV for holes and 0.1 for electrons, against a measured 1.2 and 2.8 (Supardan and colleagues, 2019)."], "quench_ps": 13.8, "partly_crystallised": false, "strongest_bragg_peak_of_the_cations": 0.271, "barriers_ev": {"electrons": 1.077, "holes": 1.219}, "r2scan_gap_at_one_k_point_ev": 1.965, "largest_force_left_ev_angstrom": 0.052, "structure_from_learned_potential": {"lattice_angstrom": [[9.567, 5.524, 0.0], [-9.567, 5.524, 0.0], [0.0, 0.0, 46.054]], "sites_fractional": [["Ga", 0.0011, 0.4965, 0.6096], ["Ga", 0.168, 0.8316, 0.6063], ["Ga", 0.0007, 0.0068, 0.6084], ["Ga", 0.1746, 0.339, 0.6105], ["Ga", 0.3393, 0.6682, 0.6057], ["Ga", 0.329, 0.1642, 0.6093], ["Ga", 0.5033, 0.4991, 0.6115], ["Ga", 0.6651, 0.8352, 0.6089], ["Ga", 0.5008, 0.0062, 0.6095], ["Ga", 0.6653, 0.3328, 0.6113], ["Ga", 0.8344, 0.6703, 0.6006], ["Ga", 0.8313, 0.1638, 0.6123], ["N", 0.1654, 0.6621, 0.5944], ["N", 0.3325, 0.9994, 0.5943], ["N", 0.1673, 0.1708, 0.5949], ["N", 0.3398, 0.5009, 0.5945], ["N", 0.5028, 0.8403, 0.5942], ["N", 0.4998, 0.3312, 0.5959], ["N", 0.6666, 0.6686, 0.5949], ["N", 0.8317, 0.0008, 0.5951], ["N", 0.6709, 0.1708, 0.596], ["N", 0.8348, 0.5011, 0.5962], ["N", 0.0019, 0.8378, 0.5943], ["N", 0.0003, 0.3304, 0.5966], ["Ga", 0.1662, 0.6653, 0.5523], ["Ga", 0.3345, 0.0009, 0.5525], ["Ga", 0.1675, 0.168, 0.5529], ["Ga", 0.3339, 0.4989, 0.5528], ["Ga", 0.5007, 0.8352, 0.5524], ["Ga", 0.5, 0.333, 0.5537], ["Ga", 0.6637, 0.6666, 0.5521], ["Ga", 0.8329, 0.0008, 0.5531], ["Ga", 0.6678, 0.167, 0.5536], ["Ga", 0.8332, 0.4973, 0.5524], ["Ga", 0.002, 0.8361, 0.5515], ["Ga", 1.0, 0.3317, 0.5538], ["N", 0.0, 0.5, 0.5389], ["N", 0.1667, 0.8333, 0.5389], ["N", 0.0, 0.0, 0.5389], ["N", 0.1667, 0.3333, 0.5389], ["N", 0.3333, 0.6667, 0.5389], ["N", 0.3333, 0.1667, 0.5389], ["N", 0.5, 0.5, 0.5389], ["N", 0.6667, 0.8333, 0.5389], ["N", 0.5, 0.0, 0.5389], ["N", 0.6667, 0.3333, 0.5389], ["N", 0.8333, 0.6667, 0.5389], ["N", 0.8333, 0.1667, 0.5389], ["Ga", 0.0, 0.5, 0.4964], ["Ga", 0.1667, 0.8333, 0.4964], ["Ga", 0.0, 0.0, 0.4964], ["Ga", 0.1667, 0.3333, 0.4964], ["Ga", 0.3333, 0.6667, 0.4964], ["Ga", 0.3333, 0.1667, 0.4964], ["Ga", 0.5, 0.5, 0.4964], ["Ga", 0.6667, 0.8333, 0.4964], ["Ga", 0.5, 0.0, 0.4964], ["Ga", 0.6667, 0.3333, 0.4964], ["Ga", 0.8333, 0.6667, 0.4964], ["Ga", 0.8333, 0.1667, 0.4964], ["N", 0.1667, 0.6667, 0.4825], ["N", 0.3333, 1.0, 0.4825], ["N", 0.1667, 0.1667, 0.4825], ["N", 0.3333, 0.5, 0.4825], ["N", 0.5, 0.8333, 0.4825], ["N", 0.5, 0.3333, 0.4825], ["N", 0.6667, 0.6667, 0.4825], ["N", 0.8333, 1.0, 0.4825], ["N", 0.6667, 0.1667, 0.4825], ["N", 0.8333, 0.5, 0.4825], ["N", 0.0, 0.8333, 0.4825], ["N", 1.0, 0.3333, 0.4825], ["Ga", 0.1667, 0.6667, 0.4401], ["Ga", 0.3333, 1.0, 0.4401], ["Ga", 0.1667, 0.1667, 0.4401], ["Ga", 0.3333, 0.5, 0.4401], ["Ga", 0.5, 0.8333, 0.4401], ["Ga", 0.5, 0.3333, 0.4401], ["Ga", 0.6667, 0.6667, 0.4401], ["Ga", 0.8333, 1.0, 0.4401], ["Ga", 0.6667, 0.1667, 0.4401], ["Ga", 0.8333, 0.5, 0.4401], ["Ga", 0.0, 0.8333, 0.4401], ["Ga", 1.0, 0.3333, 0.4401], ["N", 0.0, 0.5, 0.4262], ["N", 0.1667, 0.8333, 0.4262], ["N", 0.0, 0.0, 0.4262], ["N", 0.1667, 0.3333, 0.4262], ["N", 0.3333, 0.6667, 0.4262], ["N", 0.3333, 0.1667, 0.4262], ["N", 0.5, 0.5, 0.4262], ["N", 0.6667, 0.8333, 0.4262], ["N", 0.5, 0.0, 0.4262], ["N", 0.6667, 0.3333, 0.4262], ["N", 0.8333, 0.6667, 0.4262], ["N", 0.8333, 0.1667, 0.4262], ["Ga", 0.0, 0.5, 0.3837], ["Ga", 0.1667, 0.8333, 0.3837], ["Ga", 0.0, 0.0, 0.3837], ["Ga", 0.1667, 0.3333, 0.3837], ["Ga", 0.3333, 0.6667, 0.3837], ["Ga", 0.3333, 0.1667, 0.3837], ["Ga", 0.5, 0.5, 0.3837], ["Ga", 0.6667, 0.8333, 0.3837], ["Ga", 0.5, 0.0, 0.3837], ["Ga", 0.6667, 0.3333, 0.3837], ["Ga", 0.8333, 0.6667, 0.3837], ["Ga", 0.8333, 0.1667, 0.3837], ["N", 0.1667, 0.6667, 0.3698], ["N", 0.3333, 1.0, 0.3698], ["N", 0.1667, 0.1667, 0.3698], ["N", 0.3333, 0.5, 0.3698], ["N", 0.5, 0.8333, 0.3698], ["N", 0.5, 0.3333, 0.3698], ["N", 0.6667, 0.6667, 0.3698], ["N", 0.8333, 1.0, 0.3698], ["N", 0.6667, 0.1667, 0.3698], ["N", 0.8333, 0.5, 0.3698], ["N", 0.0, 0.8333, 0.3698], ["N", 1.0, 0.3333, 0.3698], ["H", 0.3333, 1.0, 0.3476], ["H", 0.1667, 0.1667, 0.3476], ["H", 0.3333, 0.5, 0.3476], ["H", 0.5, 0.8333, 0.3476], ["H", 0.6667, 0.6667, 0.3476], ["H", 0.6667, 0.1667, 0.3476], ["H", 0.8333, 0.5, 0.3476], ["H", 0.0, 0.8333, 0.3476], ["H", 1.0, 0.3333, 0.3476], ["Ga", 0.9943, 0.4961, 0.9996], ["Ga", 0.1668, 0.8324, 0.9992], ["Ga", 0.9999, 0.0004, 0.0004], ["Ga", 0.1697, 0.3367, 0.9992], ["Ga", 0.335, 0.6668, 0.0097], ["Ga", 0.3317, 0.1653, 0.0001], ["Ga", 0.4998, 0.4992, 0.0014], ["Ga", 0.6712, 0.832, 0.0031], ["Ga", 0.5043, 0.9984, 0.0004], ["Ga", 0.6604, 0.3279, 0.9989], ["Ga", 0.8315, 0.6626, 0.0015], ["Ga", 0.8339, 0.166, 0.9988], ["N", 0.165, 0.6647, 0.0136], ["N", 0.3347, 0.9975, 0.0132], ["N", 0.1665, 0.1687, 0.0138], ["N", 0.3326, 0.4988, 0.0154], ["N", 0.5025, 0.8327, 0.0156], ["N", 0.4972, 0.3312, 0.0144], ["N", 0.6664, 0.6632, 0.0156], ["N", 0.8357, 0.0021, 0.0149], ["N", 0.6681, 0.1656, 0.0137], ["N", 0.8296, 0.4948, 0.0141], ["N", 0.0009, 0.8323, 0.0138], ["N", 0.0009, 0.3332, 0.0131], ["Ga", 0.1638, 0.6664, 0.0572], ["Ga", 0.3336, 1.0, 0.056], ["Ga", 0.1668, 0.1669, 0.0561], ["Ga", 0.3331, 0.4972, 0.0579], ["Ga", 0.5024, 0.8357, 0.0581], ["Ga", 0.5001, 0.3326, 0.0564], ["Ga", 0.6668, 0.6658, 0.0572], ["Ga", 0.8347, 0.0016, 0.0567], ["Ga", 0.6678, 0.1674, 0.056], ["Ga", 0.8322, 0.4987, 0.0563], ["Ga", 0.0, 0.8336, 0.0563], ["Ga", 1.0, 0.3328, 0.0558], ["N", 0.0, 0.5, 0.0703], ["N", 0.1667, 0.8333, 0.0703], ["N", 0.0, 0.0, 0.0703], ["N", 0.1667, 0.3333, 0.0703], ["N", 0.3333, 0.6667, 0.0703], ["N", 0.3333, 0.1667, 0.0703], ["N", 0.5, 0.5, 0.0703], ["N", 0.6667, 0.8333, 0.0703], ["N", 0.5, 0.0, 0.0703], ["N", 0.6667, 0.3333, 0.0703], ["N", 0.8333, 0.6667, 0.0703], ["N", 0.8333, 0.1667, 0.0703], ["Ga", 0.0, 0.5, 0.1128], ["Ga", 0.1667, 0.8333, 0.1128], ["Ga", 0.0, 0.0, 0.1128], ["Ga", 0.1667, 0.3333, 0.1128], ["Ga", 0.3333, 0.6667, 0.1128], ["Ga", 0.3333, 0.1667, 0.1128], ["Ga", 0.5, 0.5, 0.1128], ["Ga", 0.6667, 0.8333, 0.1128], ["Ga", 0.5, 0.0, 0.1128], ["Ga", 0.6667, 0.3333, 0.1128], ["Ga", 0.8333, 0.6667, 0.1128], ["Ga", 0.8333, 0.1667, 0.1128], ["N", 0.1667, 0.6667, 0.1267], ["N", 0.3333, 1.0, 0.1267], ["N", 0.1667, 0.1667, 0.1267], ["N", 0.3333, 0.5, 0.1267], ["N", 0.5, 0.8333, 0.1267], ["N", 0.5, 0.3333, 0.1267], ["N", 0.6667, 0.6667, 0.1267], ["N", 0.8333, 1.0, 0.1267], ["N", 0.6667, 0.1667, 0.1267], ["N", 0.8333, 0.5, 0.1267], ["N", 0.0, 0.8333, 0.1267], ["N", 1.0, 0.3333, 0.1267], ["Ga", 0.1667, 0.6667, 0.1692], ["Ga", 0.3333, 1.0, 0.1692], ["Ga", 0.1667, 0.1667, 0.1692], ["Ga", 0.3333, 0.5, 0.1692], ["Ga", 0.5, 0.8333, 0.1692], ["Ga", 0.5, 0.3333, 0.1692], ["Ga", 0.6667, 0.6667, 0.1692], ["Ga", 0.8333, 1.0, 0.1692], ["Ga", 0.6667, 0.1667, 0.1692], ["Ga", 0.8333, 0.5, 0.1692], ["Ga", 0.0, 0.8333, 0.1692], ["Ga", 1.0, 0.3333, 0.1692], ["N", 0.0, 0.5, 0.1831], ["N", 0.1667, 0.8333, 0.1831], ["N", 0.0, 0.0, 0.1831], ["N", 0.1667, 0.3333, 0.1831], ["N", 0.3333, 0.6667, 0.1831], ["N", 0.3333, 0.1667, 0.1831], ["N", 0.5, 0.5, 0.1831], ["N", 0.6667, 0.8333, 0.1831], ["N", 0.5, 0.0, 0.1831], ["N", 0.6667, 0.3333, 0.1831], ["N", 0.8333, 0.6667, 0.1831], ["N", 0.8333, 0.1667, 0.1831], ["Ga", 0.0, 0.5, 0.2256], ["Ga", 0.1667, 0.8333, 0.2256], ["Ga", 0.0, 0.0, 0.2256], ["Ga", 0.1667, 0.3333, 0.2256], ["Ga", 0.3333, 0.6667, 0.2256], ["Ga", 0.3333, 0.1667, 0.2256], ["Ga", 0.5, 0.5, 0.2256], ["Ga", 0.6667, 0.8333, 0.2256], ["Ga", 0.5, 0.0, 0.2256], ["Ga", 0.6667, 0.3333, 0.2256], ["Ga", 0.8333, 0.6667, 0.2256], ["Ga", 0.8333, 0.1667, 0.2256], ["N", 0.1667, 0.6667, 0.2395], ["N", 0.3333, 1.0, 0.2395], ["N", 0.1667, 0.1667, 0.2395], ["N", 0.3333, 0.5, 0.2395], ["N", 0.5, 0.8333, 0.2395], ["N", 0.5, 0.3333, 0.2395], ["N", 0.6667, 0.6667, 0.2395], ["N", 0.8333, 1.0, 0.2395], ["N", 0.6667, 0.1667, 0.2395], ["N", 0.8333, 0.5, 0.2395], ["N", 0.0, 0.8333, 0.2395], ["N", 1.0, 0.3333, 0.2395], ["H", 0.3333, 1.0, 0.2616], ["H", 0.1667, 0.1667, 0.2616], ["H", 0.3333, 0.5, 0.2616], ["H", 0.5, 0.8333, 0.2616], ["H", 0.6667, 0.6667, 0.2616], ["H", 0.6667, 0.1667, 0.2616], ["H", 0.8333, 0.5, 0.2616], ["H", 0.0, 0.8333, 0.2616], ["H", 1.0, 0.3333, 0.2616], ["O", 0.1928, 0.2333, 0.9031], ["O", 0.7467, 0.3337, 0.8827], ["Tm", 0.3808, 0.4848, 0.6806], ["O", 0.9359, 0.2153, 0.8481], ["Tm", 0.5569, 0.4185, 0.7329], ["O", 0.3917, 0.2621, 0.7607], ["O", 0.641, 0.3172, 0.9596], ["O", 0.7184, 0.5948, 0.8488], ["O", 0.1829, 0.4288, 0.8173], ["O", 0.4198, 0.1958, 0.9015], ["O", 0.0044, 0.0026, 0.9602], ["Tm", 0.1472, 0.5522, 0.7289], ["O", 0.7951, 0.561, 0.7325], ["O", 0.1182, 0.9237, 0.8973], ["Tm", 0.2429, 0.1153, 0.8729], ["Tm", 0.5138, 0.7396, 0.7376], ["O", 0.3492, 0.6797, 0.6996], ["Tm", 0.5571, 0.223, 0.7813], ["O", 0.188, 0.3969, 0.7118], ["Tm", 0.8738, 0.7782, 0.7371], ["O", 0.9196, 0.7325, 0.7837], ["O", 0.3574, 0.3383, 0.8508], ["La", 0.7538, 0.1721, 0.7219], ["O", 0.6365, 0.2941, 0.7106], ["O", 0.6364, 0.4493, 0.7825], ["O", 0.6338, 0.9276, 0.7083], ["La", 0.1789, 0.1972, 0.7308], ["O", 0.5749, 0.7336, 0.848], ["O", 0.9367, 0.3977, 0.707], ["La", 0.7976, 0.4629, 0.9299], ["O", 0.0997, 0.1831, 0.7809], ["La", 0.3359, 0.354, 0.7996], ["Tm", 0.8462, 0.5091, 0.8558], ["La", 0.1642, 0.3801, 0.8667], ["O", 0.889, 0.4473, 0.8178], ["O", 0.8256, 0.6588, 0.9615], ["Tm", 0.5468, 0.1695, 0.8711], ["Tm", 0.2639, 0.8913, 0.7388], ["O", 0.5285, 0.1677, 0.8252], ["Tm", 0.1716, 0.784, 0.8743], ["O", 0.8643, 0.9083, 0.8222], ["Tm", 0.38, 0.3306, 0.9331], ["O", 0.3486, 0.5665, 0.8883], ["O", 0.6781, 0.8288, 0.9641], ["Tm", 0.2617, 0.6263, 0.7964], ["O", 0.9927, 0.5067, 0.9597], ["O", 0.0622, 0.5046, 0.7714], ["O", 0.0152, 0.3475, 0.9086], ["La", 0.8138, 0.8552, 0.8715], ["O", 0.4322, 0.5919, 0.7841], ["O", 0.2996, 0.7785, 0.9065], ["O", 0.6545, 0.839, 0.6486], ["Tm", 0.8353, 0.1971, 0.8858], ["Tm", 0.4661, 0.7915, 0.8779], ["La", 0.1774, 0.5596, 0.9314], ["O", 0.89, 0.8151, 0.6925], ["O", 0.9962, 0.0044, 0.6478], ["Tm", 0.6516, 0.6624, 0.937], ["O", 0.4834, 0.5067, 0.9623], ["O", 0.3234, 0.1572, 0.9604], ["O", 0.3954, 0.008, 0.7749], ["Tm", 0.0275, 0.1815, 0.9362], ["O", 0.1085, 0.7087, 0.7083], ["O", 0.6081, 0.0344, 0.8919], ["Tm", 0.1806, 0.6621, 0.6679], ["O", 0.7563, 0.2544, 0.7686], ["Tm", 0.4794, 0.1909, 0.6747], ["O", 0.8397, 0.151, 0.6526], ["Tm", 0.0312, 0.9649, 0.7941], ["O", 0.5283, 0.5065, 0.65], ["O", 0.6719, 0.338, 0.651], ["O", 0.2766, 0.7563, 0.834], ["Tm", 0.9978, 0.8364, 0.9375], ["La", 0.6811, 0.6958, 0.8023], ["Tm", 0.8618, 0.5186, 0.7754], ["O", 0.9485, 0.1305, 0.707], ["O", 0.6109, 0.788, 0.9067], ["La", 0.8217, 0.5037, 0.6839], ["O", 0.3516, 0.6821, 0.6451], ["La", 0.3624, 0.0011, 0.933], ["O", 0.1971, 0.3671, 0.6502], ["Tm", 0.342, 0.9676, 0.8189], ["O", 0.1896, 0.3624, 0.9589], ["O", 0.8322, 0.7214, 0.9075], ["Tm", 0.5206, 0.5316, 0.8697], ["Tm", 0.5001, 0.8586, 0.6711], ["O", 0.3509, 0.988, 0.8658], ["O", 0.01, 0.59, 0.8872], ["O", 0.165, 0.8237, 0.9589], ["Tm", 0.0177, 0.3056, 0.6754], ["O", 0.8664, 0.0414, 0.9055], ["O", 0.5128, 0.9725, 0.961], ["Tm", 0.8272, 0.9582, 0.676], ["O", 0.8392, 0.1545, 0.9588], ["O", 0.3849, 0.3032, 0.7008], ["La", 0.9503, 0.28, 0.7998], ["O", 0.0957, 0.9474, 0.7451], ["O", 0.3023, 0.1311, 0.6481], ["La", 0.1312, 0.9493, 0.6768], ["O", 0.1403, 0.8, 0.6457], ["O", 0.3141, 0.7327, 0.7552], ["O", 0.1848, 0.0187, 0.8265], ["O", 0.3552, 0.0024, 0.7018], ["O", 0.5314, 0.5817, 0.7175], ["O", 0.0021, 0.4878, 0.6508], ["Tm", 0.6786, 0.9741, 0.9359], ["O", 0.5686, 0.4778, 0.9094], ["O", 0.72, 0.8098, 0.7579], ["O", 0.4995, 0.0234, 0.6493]]}, "structure_after_r2scan": {"lattice_angstrom": [[9.567, 5.524, 0.0], [-9.567, 5.524, 0.0], [0.0, 0.0, 46.054]], "sites_fractional": [["Ga", 0.0002, 0.4955, 0.6092], ["Ga", 0.1674, 0.831, 0.6065], ["Ga", 0.0003, 0.0061, 0.6082], ["Ga", 0.1754, 0.3398, 0.61], ["Ga", 0.3394, 0.6696, 0.606], ["Ga", 0.3283, 0.163, 0.6093], ["Ga", 0.5032, 0.4987, 0.6112], ["Ga", 0.6633, 0.8353, 0.6093], ["Ga", 0.502, 0.0068, 0.6085], ["Ga", 0.6654, 0.3328, 0.611], ["Ga", 0.8342, 0.6704, 0.6012], ["Ga", 0.831, 0.1627, 0.6119], ["N", 0.165, 0.662, 0.5943], ["N", 0.3317, 0.9986, 0.5942], ["N", 0.1672, 0.1707, 0.5949], ["N", 0.3403, 0.5027, 0.5945], ["N", 0.5025, 0.8402, 0.5938], ["N", 0.4991, 0.3303, 0.5958], ["N", 0.6665, 0.6692, 0.5951], ["N", 0.8311, 0.9996, 0.595], ["N", 0.6723, 0.1721, 0.5955], ["N", 0.8345, 0.5013, 0.596], ["N", 0.002, 0.8376, 0.5943], ["N", 0.0005, 0.3299, 0.5963], ["Ga", 0.1663, 0.6654, 0.5524], ["Ga", 0.3341, 0.0008, 0.5525], ["Ga", 0.1674, 0.1681, 0.553], ["Ga", 0.334, 0.4994, 0.5529], ["Ga", 0.5007, 0.8351, 0.5524], ["Ga", 0.4997, 0.3328, 0.5537], ["Ga", 0.6639, 0.6669, 0.5524], ["Ga", 0.8326, 0.0006, 0.5532], ["Ga", 0.6682, 0.1675, 0.5535], ["Ga", 0.8332, 0.4977, 0.5525], ["Ga", 0.0018, 0.8359, 0.5517], ["Ga", 0.9999, 0.3315, 0.5538], ["N", 0.0, 0.5, 0.5389], ["N", 0.1667, 0.8333, 0.5389], ["N", 0.0, 0.0, 0.5389], ["N", 0.1667, 0.3333, 0.5389], ["N", 0.3333, 0.6667, 0.5389], ["N", 0.3333, 0.1667, 0.5389], ["N", 0.5, 0.5, 0.5389], ["N", 0.6667, 0.8333, 0.5389], ["N", 0.5, 0.0, 0.5389], ["N", 0.6667, 0.3333, 0.5389], ["N", 0.8333, 0.6667, 0.5389], ["N", 0.8333, 0.1667, 0.5389], ["Ga", 0.0, 0.5, 0.4964], ["Ga", 0.1667, 0.8333, 0.4964], ["Ga", 0.0, 0.0, 0.4964], ["Ga", 0.1667, 0.3333, 0.4964], ["Ga", 0.3333, 0.6667, 0.4964], ["Ga", 0.3333, 0.1667, 0.4964], ["Ga", 0.5, 0.5, 0.4964], ["Ga", 0.6667, 0.8333, 0.4964], ["Ga", 0.5, 0.0, 0.4964], ["Ga", 0.6667, 0.3333, 0.4964], ["Ga", 0.8333, 0.6667, 0.4964], ["Ga", 0.8333, 0.1667, 0.4964], ["N", 0.1667, 0.6667, 0.4825], ["N", 0.3333, 1.0, 0.4825], ["N", 0.1667, 0.1667, 0.4825], ["N", 0.3333, 0.5, 0.4825], ["N", 0.5, 0.8333, 0.4825], ["N", 0.5, 0.3333, 0.4825], ["N", 0.6667, 0.6667, 0.4825], ["N", 0.8333, 1.0, 0.4825], ["N", 0.6667, 0.1667, 0.4825], ["N", 0.8333, 0.5, 0.4825], ["N", 0.0, 0.8333, 0.4825], ["N", 1.0, 0.3333, 0.4825], ["Ga", 0.1667, 0.6667, 0.4401], ["Ga", 0.3333, 1.0, 0.4401], ["Ga", 0.1667, 0.1667, 0.4401], ["Ga", 0.3333, 0.5, 0.4401], ["Ga", 0.5, 0.8333, 0.4401], ["Ga", 0.5, 0.3333, 0.4401], ["Ga", 0.6667, 0.6667, 0.4401], ["Ga", 0.8333, 1.0, 0.4401], ["Ga", 0.6667, 0.1667, 0.4401], ["Ga", 0.8333, 0.5, 0.4401], ["Ga", 0.0, 0.8333, 0.4401], ["Ga", 1.0, 0.3333, 0.4401], ["N", 0.0, 0.5, 0.4262], ["N", 0.1667, 0.8333, 0.4262], ["N", 0.0, 0.0, 0.4262], ["N", 0.1667, 0.3333, 0.4262], ["N", 0.3333, 0.6667, 0.4262], ["N", 0.3333, 0.1667, 0.4262], ["N", 0.5, 0.5, 0.4262], ["N", 0.6667, 0.8333, 0.4262], ["N", 0.5, 0.0, 0.4262], ["N", 0.6667, 0.3333, 0.4262], ["N", 0.8333, 0.6667, 0.4262], ["N", 0.8333, 0.1667, 0.4262], ["Ga", 0.0, 0.5, 0.3837], ["Ga", 0.1667, 0.8333, 0.3837], ["Ga", 0.0, 0.0, 0.3837], ["Ga", 0.1667, 0.3333, 0.3837], ["Ga", 0.3333, 0.6667, 0.3837], ["Ga", 0.3333, 0.1667, 0.3837], ["Ga", 0.5, 0.5, 0.3837], ["Ga", 0.6667, 0.8333, 0.3837], ["Ga", 0.5, 0.0, 0.3837], ["Ga", 0.6667, 0.3333, 0.3837], ["Ga", 0.8333, 0.6667, 0.3837], ["Ga", 0.8333, 0.1667, 0.3837], ["N", 0.1667, 0.6667, 0.3698], ["N", 0.3333, 1.0, 0.3698], ["N", 0.1667, 0.1667, 0.3698], ["N", 0.3333, 0.5, 0.3698], ["N", 0.5, 0.8333, 0.3698], ["N", 0.5, 0.3333, 0.3698], ["N", 0.6667, 0.6667, 0.3698], ["N", 0.8333, 1.0, 0.3698], ["N", 0.6667, 0.1667, 0.3698], ["N", 0.8333, 0.5, 0.3698], ["N", 0.0, 0.8333, 0.3698], ["N", 1.0, 0.3333, 0.3698], ["H", 0.3333, 1.0, 0.3476], ["H", 0.1667, 0.1667, 0.3476], ["H", 0.3333, 0.5, 0.3476], ["H", 0.5, 0.8333, 0.3476], ["H", 0.6667, 0.6667, 0.3476], ["H", 0.6667, 0.1667, 0.3476], ["H", 0.8333, 0.5, 0.3476], ["H", 0.0, 0.8333, 0.3476], ["H", 1.0, 0.3333, 0.3476], ["Ga", 0.9935, 0.496, 0.9994], ["Ga", 0.1662, 0.8324, 0.9989], ["Ga", 0.9995, 0.0008, 0.0002], ["Ga", 0.1693, 0.3374, 0.9989], ["Ga", 0.3351, 0.6671, 0.0093], ["Ga", 0.3312, 0.1656, 0.0001], ["Ga", 0.4995, 0.4993, 0.0014], ["Ga", 0.6701, 0.8323, 0.0028], ["Ga", 0.5034, 0.999, 0.0005], ["Ga", 0.6599, 0.328, 0.9989], ["Ga", 0.8308, 0.6629, 0.0012], ["Ga", 0.8324, 0.1654, 0.9988], ["N", 0.1646, 0.6647, 0.0135], ["N", 0.3338, 0.9977, 0.0134], ["N", 0.1659, 0.1691, 0.0138], ["N", 0.3323, 0.4991, 0.0155], ["N", 0.502, 0.8334, 0.0157], ["N", 0.4969, 0.3313, 0.0145], ["N", 0.6663, 0.664, 0.0155], ["N", 0.835, 0.0017, 0.0148], ["N", 0.6675, 0.1659, 0.0139], ["N", 0.8291, 0.4953, 0.0141], ["N", 0.0005, 0.8326, 0.0136], ["N", 0.0002, 0.3332, 0.0131], ["Ga", 0.1637, 0.6664, 0.057], ["Ga", 0.3334, 0.0, 0.0559], ["Ga", 0.1666, 0.1671, 0.056], ["Ga", 0.3329, 0.4972, 0.0577], ["Ga", 0.5023, 0.8357, 0.0579], ["Ga", 0.5, 0.3326, 0.0563], ["Ga", 0.6669, 0.666, 0.0571], ["Ga", 0.8346, 0.0015, 0.0565], ["Ga", 0.6676, 0.1674, 0.056], ["Ga", 0.832, 0.4988, 0.0561], ["Ga", 0.9999, 0.8336, 0.056], ["Ga", 0.9998, 0.3328, 0.0556], ["N", 0.0, 0.5, 0.0703], ["N", 0.1667, 0.8333, 0.0703], ["N", 0.0, 0.0, 0.0703], ["N", 0.1667, 0.3333, 0.0703], ["N", 0.3333, 0.6667, 0.0703], ["N", 0.3333, 0.1667, 0.0703], ["N", 0.5, 0.5, 0.0703], ["N", 0.6667, 0.8333, 0.0703], ["N", 0.5, 0.0, 0.0703], ["N", 0.6667, 0.3333, 0.0703], ["N", 0.8333, 0.6667, 0.0703], ["N", 0.8333, 0.1667, 0.0703], ["Ga", 0.0, 0.5, 0.1128], ["Ga", 0.1667, 0.8333, 0.1128], ["Ga", 0.0, 0.0, 0.1128], ["Ga", 0.1667, 0.3333, 0.1128], ["Ga", 0.3333, 0.6667, 0.1128], ["Ga", 0.3333, 0.1667, 0.1128], ["Ga", 0.5, 0.5, 0.1128], ["Ga", 0.6667, 0.8333, 0.1128], ["Ga", 0.5, 0.0, 0.1128], ["Ga", 0.6667, 0.3333, 0.1128], ["Ga", 0.8333, 0.6667, 0.1128], ["Ga", 0.8333, 0.1667, 0.1128], ["N", 0.1667, 0.6667, 0.1267], ["N", 0.3333, 1.0, 0.1267], ["N", 0.1667, 0.1667, 0.1267], ["N", 0.3333, 0.5, 0.1267], ["N", 0.5, 0.8333, 0.1267], ["N", 0.5, 0.3333, 0.1267], ["N", 0.6667, 0.6667, 0.1267], ["N", 0.8333, 1.0, 0.1267], ["N", 0.6667, 0.1667, 0.1267], ["N", 0.8333, 0.5, 0.1267], ["N", 0.0, 0.8333, 0.1267], ["N", 1.0, 0.3333, 0.1267], ["Ga", 0.1667, 0.6667, 0.1692], ["Ga", 0.3333, 1.0, 0.1692], ["Ga", 0.1667, 0.1667, 0.1692], ["Ga", 0.3333, 0.5, 0.1692], ["Ga", 0.5, 0.8333, 0.1692], ["Ga", 0.5, 0.3333, 0.1692], ["Ga", 0.6667, 0.6667, 0.1692], ["Ga", 0.8333, 1.0, 0.1692], ["Ga", 0.6667, 0.1667, 0.1692], ["Ga", 0.8333, 0.5, 0.1692], ["Ga", 0.0, 0.8333, 0.1692], ["Ga", 1.0, 0.3333, 0.1692], ["N", 0.0, 0.5, 0.1831], ["N", 0.1667, 0.8333, 0.1831], ["N", 0.0, 0.0, 0.1831], ["N", 0.1667, 0.3333, 0.1831], ["N", 0.3333, 0.6667, 0.1831], ["N", 0.3333, 0.1667, 0.1831], ["N", 0.5, 0.5, 0.1831], ["N", 0.6667, 0.8333, 0.1831], ["N", 0.5, 0.0, 0.1831], ["N", 0.6667, 0.3333, 0.1831], ["N", 0.8333, 0.6667, 0.1831], ["N", 0.8333, 0.1667, 0.1831], ["Ga", 0.0, 0.5, 0.2256], ["Ga", 0.1667, 0.8333, 0.2256], ["Ga", 0.0, 0.0, 0.2256], ["Ga", 0.1667, 0.3333, 0.2256], ["Ga", 0.3333, 0.6667, 0.2256], ["Ga", 0.3333, 0.1667, 0.2256], ["Ga", 0.5, 0.5, 0.2256], ["Ga", 0.6667, 0.8333, 0.2256], ["Ga", 0.5, 0.0, 0.2256], ["Ga", 0.6667, 0.3333, 0.2256], ["Ga", 0.8333, 0.6667, 0.2256], ["Ga", 0.8333, 0.1667, 0.2256], ["N", 0.1667, 0.6667, 0.2395], ["N", 0.3333, 1.0, 0.2395], ["N", 0.1667, 0.1667, 0.2395], ["N", 0.3333, 0.5, 0.2395], ["N", 0.5, 0.8333, 0.2395], ["N", 0.5, 0.3333, 0.2395], ["N", 0.6667, 0.6667, 0.2395], ["N", 0.8333, 1.0, 0.2395], ["N", 0.6667, 0.1667, 0.2395], ["N", 0.8333, 0.5, 0.2395], ["N", 0.0, 0.8333, 0.2395], ["N", 1.0, 0.3333, 0.2395], ["H", 0.3333, 1.0, 0.2616], ["H", 0.1667, 0.1667, 0.2616], ["H", 0.3333, 0.5, 0.2616], ["H", 0.5, 0.8333, 0.2616], ["H", 0.6667, 0.6667, 0.2616], ["H", 0.6667, 0.1667, 0.2616], ["H", 0.8333, 0.5, 0.2616], ["H", 0.0, 0.8333, 0.2616], ["H", 1.0, 0.3333, 0.2616], ["O", 0.1883, 0.2333, 0.903], ["O", 0.7456, 0.3362, 0.8824], ["Tm", 0.3826, 0.4875, 0.6807], ["O", 0.9381, 0.2083, 0.8479], ["Tm", 0.5585, 0.4175, 0.7329], ["O", 0.3937, 0.2587, 0.7608], ["O", 0.6408, 0.3168, 0.9597], ["O", 0.7159, 0.594, 0.8481], ["O", 0.1862, 0.4259, 0.8175], ["O", 0.4124, 0.1938, 0.902], ["O", 0.0026, 0.0028, 0.9601], ["Tm", 0.1496, 0.5491, 0.7289], ["O", 0.7963, 0.5566, 0.7325], ["O", 0.1116, 0.9231, 0.8964], ["Tm", 0.2375, 0.115, 0.8724], ["Tm", 0.517, 0.7385, 0.7373], ["O", 0.3495, 0.6767, 0.7001], ["Tm", 0.5616, 0.2204, 0.7807], ["O", 0.1885, 0.3945, 0.7106], ["Tm", 0.8787, 0.7754, 0.7358], ["O", 0.9292, 0.7332, 0.7825], ["O", 0.3592, 0.3374, 0.8515], ["La", 0.7584, 0.1715, 0.7218], ["O", 0.6366, 0.2898, 0.7109], ["O", 0.6424, 0.448, 0.7827], ["O", 0.6369, 0.9277, 0.7083], ["La", 0.1804, 0.1979, 0.7304], ["O", 0.5742, 0.7368, 0.8468], ["O", 0.9417, 0.3981, 0.7064], ["La", 0.7946, 0.4618, 0.9295], ["O", 0.0981, 0.1813, 0.7802], ["La", 0.3356, 0.3457, 0.7999], ["Tm", 0.8474, 0.5123, 0.8558], ["La", 0.1646, 0.3809, 0.8667], ["O", 0.8931, 0.4475, 0.8184], ["O", 0.824, 0.6607, 0.9613], ["Tm", 0.5425, 0.1749, 0.8708], ["Tm", 0.2697, 0.8889, 0.7376], ["O", 0.5289, 0.1664, 0.8247], ["Tm", 0.1688, 0.7849, 0.874], ["O", 0.8677, 0.9025, 0.8219], ["Tm", 0.376, 0.33, 0.933], ["O", 0.3476, 0.5695, 0.8881], ["O", 0.6706, 0.8269, 0.9639], ["Tm", 0.2669, 0.6243, 0.7967], ["O", 0.9889, 0.5071, 0.9597], ["O", 0.0668, 0.5014, 0.7719], ["O", 0.0087, 0.3448, 0.9081], ["La", 0.8128, 0.8565, 0.871], ["O", 0.4353, 0.5868, 0.7837], ["O", 0.297, 0.7804, 0.9062], ["O", 0.6462, 0.8422, 0.6486], ["Tm", 0.8315, 0.1957, 0.8846], ["Tm", 0.464, 0.7944, 0.8768], ["La", 0.1706, 0.5602, 0.9302], ["O", 0.8855, 0.8012, 0.6907], ["O", 0.9935, 0.0002, 0.6475], ["Tm", 0.6494, 0.6623, 0.9366], ["O", 0.4838, 0.506, 0.9625], ["O", 0.3223, 0.1573, 0.9606], ["O", 0.4001, 0.006, 0.7743], ["Tm", 0.0238, 0.1821, 0.9359], ["O", 0.1078, 0.7067, 0.7093], ["O", 0.601, 0.0358, 0.8922], ["Tm", 0.1757, 0.658, 0.6681], ["O", 0.763, 0.2533, 0.7687], ["Tm", 0.4829, 0.1916, 0.6743], ["O", 0.8396, 0.1475, 0.6519], ["Tm", 0.0319, 0.9628, 0.7931], ["O", 0.527, 0.5066, 0.6496], ["O", 0.6726, 0.3428, 0.6506], ["O", 0.2786, 0.7556, 0.8344], ["Tm", 0.9958, 0.8363, 0.9371], ["La", 0.6818, 0.6905, 0.8016], ["Tm", 0.8675, 0.5171, 0.7753], ["O", 0.9504, 0.1248, 0.7059], ["O", 0.6096, 0.7872, 0.9057], ["La", 0.8245, 0.5042, 0.6838], ["O", 0.3501, 0.6904, 0.6451], ["La", 0.3611, 0.0012, 0.9327], ["O", 0.1997, 0.3706, 0.6494], ["Tm", 0.3417, 0.9672, 0.8184], ["O", 0.1883, 0.363, 0.9588], ["O", 0.8288, 0.7182, 0.9067], ["Tm", 0.5206, 0.5345, 0.8697], ["Tm", 0.4924, 0.8676, 0.6723], ["O", 0.3474, 0.9901, 0.8654], ["O", 0.0106, 0.5899, 0.8884], ["O", 0.1626, 0.8231, 0.9587], ["Tm", 0.018, 0.3016, 0.6743], ["O", 0.8614, 0.0413, 0.9057], ["O", 0.5109, 0.9745, 0.9612], ["Tm", 0.8212, 0.9494, 0.6758], ["O", 0.8358, 0.1525, 0.9591], ["O", 0.3858, 0.2998, 0.7006], ["La", 0.953, 0.2774, 0.7997], ["O", 0.1023, 0.9492, 0.7418], ["O", 0.3015, 0.1302, 0.6481], ["La", 0.1304, 0.9498, 0.6767], ["O", 0.1361, 0.7973, 0.6458], ["O", 0.3171, 0.7307, 0.7555], ["O", 0.1875, 0.0251, 0.8254], ["O", 0.3672, 0.9869, 0.6991], ["O", 0.5339, 0.5809, 0.7172], ["O", 0.999, 0.484, 0.65], ["Tm", 0.6747, 0.9736, 0.9353], ["O", 0.5654, 0.4759, 0.9094], ["O", 0.7266, 0.8096, 0.7576], ["O", 0.5059, 0.0328, 0.6476]]}, "definitions": "The barrier for holes is the channel's valence edge less the insulator's, and that for electrons is the insulator's conduction edge less the channel's. By our own rule, the glass's valence edge passes over one filled level for every 20 anions, which in oxides usually puts it 0.2 to 0.7 eV under the highest, and with nitrogen can put it further. Its conduction edge passes over up to as many empty levels that are spread over fewer than ten atoms.", "run_times": ["r²SCAN and HSE06 on the channel's crystal in our DFT code (4 atoms): 11 s on 16 vCPUs (Intel Xeon).", "melt, quench and vibrations of the glass with PET-MAD, 6 runs (100 atoms): 1,461 to 2,116 s each on 4 vCPUs (AMD EPYC).", "r²SCAN relaxation of the glass in our DFT code, 6 runs (100 atoms): 151 to 669 s each on 16 vCPUs (AMD EPYC, Intel Xeon).", "levels of the glass in our DFT code, once with HSE06 and twice with dielectric-dependent PBE0, 6 runs (100 atoms): 406 to 1,435 s each on 16 vCPUs (Intel Xeon).", "melt and quench of the insulator on the channel with PET-MAD, 10 runs (277 atoms): 900 to 4,886 s each on 16 vCPUs (AMD EPYC).", "r²SCAN relaxation of the stack in our DFT code, 10 runs (367 atoms): 491 to 1,973 s each on 16 vCPUs (AMD EPYC, Intel Xeon)."]}